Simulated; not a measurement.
{"formula": "CaMgGe2S6", "space_group": "C2/c", "property": "refractive index and optical absorption", "method": {"name": "r²SCAN by independent particles, moved to HSE06's gap, without excitons, local fields, phonons or spin–orbit coupling", "program": "dft", "known_error": "In our tests on 54 crystals with direct gaps over 1.2 eV, it missed the refractive index measured below the gap by 3% on average, while Abbe numbers were about a quarter too high, and absorption near the edge was often only half the measured."}, "notes": ["The onsets share the error of HSE06's gap. In our tests on 150 semiconductors to which it gave 1 to 4 eV, HSE06 missed the measured gap by 0.3 eV on average, and was up to about 1 eV too narrow in ionic ones.", "The remaining notes are on the crystal's structure and ground state.", "The gap in r²SCAN is typically 20 to 30% too narrow, by our tests."], "structure": {"cell": {"a": 12.172, "b": 11.917, "c": 6.384, "beta": 101.38}, "sites": [["Ca", "4e", 0, 0.102, 0.25], ["Mg", "4e", 0, 0.7175, 0.25], ["Ge", "8f", 0.1989, 0.4144, 0.2758], ["S", "8f", 0.1169, 0.0965, 0.6705], ["S", "8f", 0.1261, 0.2673, 0.1052], ["S", "8f", 0.1401, 0.426, 0.5953]], "relaxed_in": "r²SCAN", "starting_structure": "a calculated one from the Alexandria database"}, "values": {"refractive_index_at_long_wavelengths": 2.34, "electronic_permittivity": 5.5, "refractive_index_at_589_nm": 2.5, "refractive_index_at_589_nm_by_polarisation": {"along b": 2.46, "at 33° from a": 2.47, "at 22° from c": 2.57}, "birefringence_at_long_wavelengths": 0.063, "birefringence_at_589_nm": 0.112, "abbe_number": null, "onset_of_direct_absorption_at_1_per_μm_eV": 2.51, "onset_above_band_gap_eV": 0.16, "onset_of_direct_absorption_at_10_per_μm_eV": 3.33, "direct_absorption_at_589_nm_per_μm": 0, "efficiency_of_an_ideal_solar_cell_0.5_μm_thick_by_direct_absorption_percent": 10.9}, "ground_state": {"method": "r²SCAN", "program": "dft", "energy_above_hull_meV_per_atom": 94, "magnetic_order": "none"}, "notes_on_the_results": {"notes": ["Every transition is moved up by 0.60 eV, which makes the least direct gap 2.43 eV, as in HSE06. The band gap in HSE06 is 2.35 eV, and without phonons nothing is absorbed between the two.", "The transition across r²SCAN's least direct gap, at Γ, is weak: its Kane energy 2|p|²/m is 0.83 eV, as a mean over polarisations. The first transition at that point whose mean Kane energy is 1 eV or more lies 0.67 eV higher.", "Some polarisation reaches 1 per μm at 2.45 eV, and at 3.04 eV all of them do, a spread of 0.59 eV. The first polarisation lies at 33° from a and the last at 30° from c, 75° apart.", "Up to 9 eV, the mean ε₂, smoothed by 0.1 eV, has a peak of 8.6 at 6.5 eV.", "The mean index rises by 0.1723 from 656 to 486 nm, for an Abbe number of 8.7, which doesn't count, since the crystal absorbs at or near those wavelengths.", "Sunlight (AM1.5G) offers 8.2 mA/cm² above the band gap of 2.35 eV, of which a film 500 nm thick on a mirror, with no reflection at its front, absorbs 5.8 by direct transitions. With only the radiative loss of a perfect absorber with that gap, a film's efficiency would be 10.9%."]}, "run_times": {"this_property": ["HSE06 single point with band energies (20 atoms, 24 k-points, bands at 2 k-points): 34 s on 16 vCPUs (AMD EPYC).", "r²SCAN single point with independent-particle optics (20 atoms, 40 k-points, 20-point k-mesh for the optics, 179 bands, k·p interpolation between the k-points): 1.9 min on 4 vCPUs (AMD EPYC).", "r²SCAN single point with independent-particle optics (20 atoms, 40 k-points, 1 k-point for the optics, 44 empty bands): 25 s on 4 vCPUs (AMD EPYC).", "Together these used 18 vCPU-minutes."]}}